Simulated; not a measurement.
{"reaction": "Ge(NMe2)4 + H2S → Ge(NMe2)3(SH) + HNMe2", "what": "Exchange of NMe2 in tetrakis(dimethylamino)germane with H2S, in the gas", "ligands": {"NMe2": "dimethylamido", "SH": "sulfanyl"}, "about": "Each species is calculated as one uncharged molecule in vacuum, in its lowest form found, whatever its form in a real solid, liquid or vapour. Molecules are chosen to fill series, and some have never been made.", "series": ["Exchange of NMe2 in M(NMe2)4 with H2S, in the gas", "Exchange of X in GeX4 with H2S, in the gas", "Exchange of NMe2 in Ge(NMe2)4 with a co-reactant, in the gas"], "method": {"program": "The DFT code, in Gaussian basis sets, with all electrons and scalar relativity (X2C).", "structures": "Shapes, conformers and spins were searched with the learned potential OrbMol-v2. The lowest few of each spin were then relaxed in PBE0-D3(BJ), which also gave the harmonic vibrations. That used x2c-TZVPPall on C and H, and the energies' basis on other atoms.", "energies": "Single points on those structures, each with a search for lower electronic states, in x2c-TZVPPall (quadruple zeta from K on) with added diffuse functions, and with no counterpoise correction. Open shells are unrestricted, and so is a singlet where that lowers it. Each species has the spin that is lowest in ωB97M-V, which is the main method. ωB97M(2) is a double hybrid.", "CCSD(T)": "On restricted Hartree–Fock orbitals, in x2c-TZVPPall, plus MP2's change on going to x2c-QZVPPall with added diffuse functions. Hf to Hg instead have cc-pwCVTZ-PP and cc-pwCVQZ-PP, with core potentials. The valence is correlated, with any shells just under it, and the rest is frozen. It isn't extrapolated to a complete basis.", "thermal_terms": "An ideal gas at 1 bar, of rigid rotors with PBE0-D3(BJ)'s unscaled harmonic vibrations. The entropy of modes under about 100 cm⁻¹ is damped by Grimme's formula. Only one conformer counts, so entropies and free energies of floppy molecules are rough. All the methods share these terms, and the spin–orbit shift.", "charges_and_bond_orders": "Intrinsic charges and spin populations come from the DFT code's own form of intrinsic atomic orbitals, and bond orders are Wiberg–Mayer indices in similar orbitals.", "spin_orbit_coupling": "Only degenerate radicals' first-order lowering is counted, from their PBE0 orbitals, or for a free atom from the DFT code's built-in PBE atom."}, "check_against_measurements": "This reaction counts as unchecked, as the check had too few cases like it. On 30 measured exchange enthalpies (nearly all the mean, per ligand, of replacing all of a centre's halides, methyls or hydrides with HF or water), ωB97M-V is off by a mean of 5 kJ/mol (11%), and passes the marks that were set beforehand.", "check_of_the_search": "Of 139 random reactions that were searched again, with 2.5 times the effort and other random starts, 0 of 263 species and 2 of 32 saddles came out over 4 kJ/mol lower. The largest fall in a barrier was 41 kJ/mol (13%). The reaction enthalpies moved by a mean of 0.1 kJ/mol (0.04%). That leaves out 1 whose repeat hadn't ended.", "products_less_reactants": {"enthalpy_at_298_K_kJ_per_mol": {"ωB97M-V": -30.4, "PBE0-D3(BJ)": -40.3, "r²SCAN-D4": -36.7, "ωB97M(2)": -30.9, "CCSD(T)": -27.4}, "agreement": "The 5 values agree on its sign. They span 13 kJ/mol, or 42% of ωB97M-V's.", "its_parts_kJ_per_mol": {"ωB97M-V electronic energy": -39.7, "spin–orbit shift": 0.0, "PBE0-D3(BJ) zero-point energy": 11.1, "heating to 298 K": -1.8}, "PBE0-D3(BJ)_entropy_at_298_K_J_per_mol_K": 46, "ωB97M-V_Gibbs_energy_at_1_bar_kJ_per_mol": {"298 K": -44, "500 K": -54, "700 K": -64}, "D3(BJ)_dispersion's_part_of_PBE0's_value_kJ_per_mol": 8.9}, "barrier": {"path": "One step, in the reactant's spin, in which one molecule of the co-reactant binds to the centre, and passes a hydrogen to the leaving ligand's donor atom. No other mechanism was searched, and one may be faster. Any complex of the two reactants isn't calculated here. Where a Lewis acid meets a base such as NH3 or H2O, the barrier from their complex can be higher by 100 kJ/mol or more.", "search": "It's the lowest found in 40 tries with the learned potential OrbMol-v2, refined in PBE0-D3(BJ). Only the potential's own saddle, which lies close by, was followed downhill to both sides. ", "check_against_measurements": "This kind of step is unchecked, as the check had no such case. A check on 9 measured activation energies (of β-hydride elimination from alkyls of B, Al and Ga, and of the decay of SiH4, Si2H6 and GeH4) missed its marks, as only 5 gave a saddle in PBE0. With ωB97M-V added for such saddles, 9 of the same cases give one, and ωB97M-V is off by a mean of 10 kJ/mol (6.3%), and most on Si2H6, whose saddle lies under its products. Its changes between like molecules are 83% off, and too few are clear for a verdict.", "from_the_separate_reactants_to_the_saddle_without_tunnelling": {"enthalpy_at_298_K_kJ_per_mol": {"ωB97M-V": 61.0, "PBE0-D3(BJ)": 49.9, "r²SCAN-D4": 47.8, "ωB97M(2)": 61.6, "CCSD(T)": 63.3}, "agreement": "The 5 values agree on its sign. They span 16 kJ/mol, or 25% of ωB97M-V's.", "its_parts_kJ_per_mol": {"ωB97M-V electronic energy": 46.9, "spin–orbit shift": 0.0, "PBE0-D3(BJ) zero-point energy": 20.4, "heating to 298 K": -6.3}, "PBE0-D3(BJ)_entropy_at_298_K_J_per_mol_K": -167, "ωB97M-V_Gibbs_energy_at_1_bar_kJ_per_mol": {"298 K": 111, "500 K": 143, "700 K": 175}, "D3(BJ)_dispersion's_part_of_PBE0's_value_kJ_per_mol": -23.2}, "saddle_in_PBE0-D3(BJ)": {"imaginary_wavenumber_cm⁻¹": 66, "breaking": [{"bond": "S–H", "length_Å": 2.116, "order": 0.13}, {"bond": "Ge–N", "length_Å": 2.096, "order": 0.49}], "forming": [{"bond": "N–H", "length_Å": 1.042, "order": 0.73}, {"bond": "Ge–S", "length_Å": 2.822, "order": 0.33}], "moving_hydrogen's_intrinsic_charge_e": 0.3, "centre's_intrinsic_charge_e": 1.21, "atoms_Å": "Ge 0.000 0.000 0.000; C 0.597 1.687 2.267; N 1.044 0.730 1.290; C 2.479 0.591 1.264; H 1.046 2.677 2.102; H 0.886 1.360 3.274; H -0.482 1.809 2.233; H 2.782 -0.145 0.522; H 2.854 0.262 2.243; H 2.973 1.548 1.038; C 0.675 -2.338 -1.516; N 1.050 -1.514 -0.392; C 1.191 -2.365 0.777; H 0.672 -1.775 -2.448; H -0.310 -2.819 -1.402; H 1.408 -3.143 -1.639; H 1.983 -3.101 0.601; H 1.465 -1.780 1.655; H 0.266 -2.912 1.014; C -0.535 0.575 -2.986; N 0.381 0.855 -1.875; C 1.791 0.855 -2.261; H -0.476 -0.463 -3.303; H -1.547 0.806 -2.658; H -0.288 1.220 -3.833; H 2.124 -0.154 -2.493; H 2.390 1.232 -1.434; H 1.937 1.498 -3.132; C -2.155 -0.387 1.752; N -1.596 -0.805 0.483; C -2.613 -0.864 -0.542; H -1.390 -0.409 2.529; H -2.938 -1.098 2.036; H -2.595 0.619 1.717; H -2.202 -1.252 -1.476; H -3.086 0.110 -0.743; H -3.401 -1.553 -0.222; S -1.491 2.384 -0.233; H 0.070 1.788 -1.531; H -0.580 3.192 0.327"}}, "rates": {"method": "Transition-state theory for this one path, with no tunnelling or recrossing, for a free precursor molecule in 100 Pa of the co-reactant. It's capped where the step or its reverse would outrun the collisions of hard spheres 5 Å across. Where the two bind by over about 90 kJ/mol, most of the precursor can be held as their complex, and reacts more slowly than this. It's the forward rate alone, in the high-pressure limit, so a small molecule at a reactor's pressure can be far slower, and a surface far faster. The rates aren't checked against measurements, and an error of 10 kJ/mol changes one 8-fold at 300 °C. The methods share their entropies, whose error can be tenfold too, and isn't in the spread.", "200 °C": {"log10_of_the_rate_per_s": {"ωB97M-V": -5.3, "PBE0-D3(BJ)": -4.1, "r²SCAN-D4": -3.9, "ωB97M(2)": -5.4, "CCSD(T)": -5.6}, "spread_across_methods_in_powers_of_ten": 1.7, "in_ωB97M-V": {"set_by": "the saddle", "ΔH_kJ_per_mol": 61, "log10_of_the_prefactor_of_exp(−ΔH/RT)_per_s": 1.4}}, "300 °C": {"log10_of_the_rate_per_s": {"ωB97M-V": -4.0, "PBE0-D3(BJ)": -3.0, "r²SCAN-D4": -2.8, "ωB97M(2)": -4.1, "CCSD(T)": -4.2}, "spread_across_methods_in_powers_of_ten": 1.4, "in_ωB97M-V": {"set_by": "the saddle", "ΔH_kJ_per_mol": 61, "log10_of_the_prefactor_of_exp(−ΔH/RT)_per_s": 1.5}}, "400 °C": {"log10_of_the_rate_per_s": {"ωB97M-V": -3.1, "PBE0-D3(BJ)": -2.2, "r²SCAN-D4": -2.1, "ωB97M(2)": -3.1, "CCSD(T)": -3.3}, "spread_across_methods_in_powers_of_ten": 1.2, "in_ωB97M-V": {"set_by": "the saddle", "ΔH_kJ_per_mol": 61, "log10_of_the_prefactor_of_exp(−ΔH/RT)_per_s": 1.7}}}, "species": [{"species": "Ge(NMe2)4", "name": "tetrakis(dimethylamino)germane", "formula": "C8H24GeN4", "spin": "singlet", "starts_relaxed": {"by the learned potential": 32, "by DFT, until clearly higher": 2}, "in_PBE0-D3(BJ)": {"bonds_to_the_centre": [{"ligand": "NMe2", "count": 4, "distances_Å": {"Ge–N": 1.83}, "bond_order": 0.82, "relaxed_force_constant_N_per_m": 310, "ligand's_intrinsic_charge_e": -0.33}], "angles_degrees": {"N–Ge–N": [105, 118]}, "centre's_charge_e": {"intrinsic": 1.3, "Bader": 2.19}, "dipole_moment_D": 0.01, "highest_filled_level_eV": -5.77, "orbital_gap_eV": 5.52, "zero_point_energy_kJ_per_mol": 865.4, "entropy_at_298_K_J_per_mol_K": 573, "strongest_harmonic_infrared_bands_[cm⁻¹,km/mol]": [[590, 142], [995, 458], [1236, 250], [2965, 762], [3020, 445]], "atoms_Å": "Ge 0.000 0.000 0.000; C 0.221 2.249 1.682; N 0.792 0.969 1.336; C 2.233 0.969 1.415; H 0.631 3.072 1.077; H 0.426 2.486 2.734; H -0.860 2.239 1.543; H 2.637 0.014 1.079; H 2.558 1.129 2.451; H 2.690 1.762 0.804; C 0.547 -2.557 -1.049; N 0.839 -1.627 0.015; C 1.029 -2.286 1.285; H 0.336 -2.025 -1.978; H -0.319 -3.199 -0.825; H 1.404 -3.219 -1.225; H 1.916 -2.932 1.252; H 1.175 -1.555 2.080; H 0.175 -2.922 1.565; C -0.561 1.810 -2.085; N 0.159 0.614 -1.717; C 1.453 0.534 -2.351; H -0.794 1.801 -3.157; H -1.500 1.878 -1.536; H 0.014 2.728 -1.885; H 1.341 0.448 -3.439; H 2.001 -0.341 -1.999; H 2.076 1.421 -2.157; C -2.219 -0.222 1.719; N -1.792 0.044 0.366; C -2.703 -0.494 -0.615; H -1.476 0.132 2.434; H -2.384 -1.295 1.907; H -3.164 0.294 1.929; H -2.317 -0.341 -1.624; H -3.677 0.006 -0.545; H -2.880 -1.572 -0.483"}}, {"species": "H2S", "name": "hydrogen sulfide", "formula": "H2S", "smiles": "S", "spin": "singlet"}, {"species": "Ge(NMe2)3(SH)", "name": "tris(dimethylamino)(sulfanyl)germane", "formula": "C6H19GeN3S", "spin": "singlet", "starts_relaxed": {"by the learned potential": 32, "by DFT, until clearly higher": 2}, "in_PBE0-D3(BJ)": {"bonds_to_the_centre": [{"ligand": "NMe2", "count": 1, "distances_Å": {"Ge–N": 1.829}, "bond_order": 0.82, "relaxed_force_constant_N_per_m": 314, "ligand's_intrinsic_charge_e": -0.31}, {"ligand": "NMe2", "count": 2, "distances_Å": {"Ge–N": 1.816}, "bond_order": 0.85, "relaxed_force_constant_N_per_m": 335, "ligand's_intrinsic_charge_e": -0.31}, {"ligand": "SH", "count": 1, "distances_Å": {"Ge–S": 2.233}, "bond_order": 0.87, "relaxed_force_constant_N_per_m": 196, "ligand's_intrinsic_charge_e": -0.24}], "angles_degrees": {"N–Ge–N": [105, 113], "N–Ge–S": [104, 110, 113]}, "centre's_charge_e": {"intrinsic": 1.17, "Bader": 2.05}, "dipole_moment_D": 1.55, "highest_filled_level_eV": -6.19, "orbital_gap_eV": 5.89, "zero_point_energy_kJ_per_mol": 673.3, "entropy_at_298_K_J_per_mol_K": 554, "strongest_harmonic_infrared_bands_[cm⁻¹,km/mol]": [[1000, 154], [1250, 139], [2961, 203], [2969, 369], [3021, 190]], "atoms_Å": "Ge 0.000 0.000 0.000; C -1.330 -1.388 -2.032; N -0.887 -1.457 -0.660; C -1.845 -2.099 0.208; H -1.473 -2.398 -2.434; H -2.286 -0.852 -2.149; H -0.581 -0.887 -2.648; H -2.820 -1.588 0.230; H -1.461 -2.143 1.228; H -2.019 -3.128 -0.126; C -0.563 0.056 2.811; N 0.403 -0.154 1.765; C 1.523 -0.971 2.153; H -0.103 0.583 3.656; H -1.394 0.664 2.452; H -0.979 -0.886 3.201; H 2.241 -1.048 1.335; H 1.229 -1.991 2.442; H 2.044 -0.524 3.009; C 2.294 1.334 -0.954; N 1.476 0.152 -1.041; C 2.175 -1.012 -1.523; H 1.696 2.187 -0.630; H 2.716 1.578 -1.936; H 3.133 1.217 -0.252; H 1.519 -1.882 -1.509; H 2.516 -0.855 -2.555; H 3.065 -1.248 -0.920; S -1.198 1.881 -0.109; H -1.672 1.583 -1.329"}}, {"species": "HNMe2", "name": "dimethylamine", "formula": "C2H7N", "smiles": "CNC", "spin": "singlet"}], "run_times": ["search over shapes, conformers and spins, with the learned potential OrbMol-v2, 4 runs (3 to 37 atoms): 16 to 356 s each on 4 vCPUs (AMD EPYC, Intel Xeon).", "PBE0-D3(BJ) relaxations and vibrations, in the DFT code, 2 runs (30 to 37 atoms): 274 to 543 s each on 16 vCPUs (AMD EPYC).", "single points in four functionals, with PBE0's charges and bond orders, in the DFT code, 3 runs (30 to 40 atoms): 143 to 308 s each on 16 vCPUs (AMD EPYC).", "PBE0-D3(BJ) relaxations and vibrations, in the DFT code, 2 runs (3 to 10 atoms): 8 to 17 s each on 4 vCPUs (AMD EPYC).", "single points in four functionals, with PBE0's charges and bond orders, in the DFT code, 2 runs (3 to 10 atoms): 10 to 28 s each on 4 vCPUs (AMD EPYC).", "CCSD(T) in a triple-zeta basis, and MP2 in a quadruple-zeta one, in the DFT code, 3 runs (30 to 40 atoms): 55 to 117 s each on one H200.", "CCSD(T) in a triple-zeta basis, and MP2 in a quadruple-zeta one, in the DFT code (3 atoms): 7 s on 4 vCPUs (AMD EPYC).", "CCSD(T) in a triple-zeta basis, and MP2 in a quadruple-zeta one, in the DFT code (10 atoms): 11 s on 8 vCPUs (AMD EPYC).", "search for the saddle point, with the learned potential OrbMol-v2 (40 atoms): 2,462 s on 4 vCPUs (AMD EPYC).", "PBE0-D3(BJ) saddle search and vibrations, in the DFT code (40 atoms): 826 s on 16 vCPUs (AMD EPYC)."]}